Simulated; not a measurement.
{"property": "capture of carriers at a defect's level", "host": "quartz-type GeO₂", "formula": "GeO2", "space_group": "P3_121", "defect": "Mg on a site of Ge", "symbol": "Mg_Ge", "level": "(+2/+1)", "method": "Every value is calculated by DFT, and not measured, in our plane-wave PAW DFT code. Each is under its method's name: the screened hybrid HSE06; DD-r²SCAN, which is r²SCAN with a share of 1/ε∞ = 0.339 of unscreened exact exchange; the middle-range hybrid HISS; or plain r²SCAN, whose gap is too narrow. The cell has 126 sites, on r²SCAN's lattice, with one mean-value k-point and smooth cutoffs centred on 510 eV (HSE06 and HISS) and 540 eV (DD-r²SCAN and r²SCAN). Each charge's start came from a search of many sites, shapes and spins in r²SCAN and HSE06, on an earlier build. HSE06 relaxed those starts. To find two states that a downhill path joins, one charge's structure is then given the other charge and relaxed. Each method relaxed both states at those spins, and followed each along the line through the minima, with closed shells kept unpolarised. Lower electronic states were searched for at both minima's structures, and not at the other points. The points take a looser SCF tolerance than the default, which moved a test's energy by under 0.2 meV. Where the carrier leaves its orbital on the defect, the difference of the two curves is extended as a straight line. Levels have Kumagai and Oba's correction (Phys. Rev. B 89, 195205), and count from that method's own band edges. The ions beyond the cell are added, as a second vibration that a point charge displaces, to the relaxation energies, Huang–Rhys factors, light, barriers and cross-sections. Cross-sections follow Alkauskas, Yan and Van de Walle (Phys. Rev. B 90, 075202), on each method's anharmonic curves. All take HSE06's electron–phonon coupling with the bands within 26 meV of the edge, uncorrected for the cell's charge, and a point charge's Sommerfeld factor at HSE06's harmonic mean mass. That analysis is by our own code. There is no spin–orbit coupling, dispersion term, vibrational entropy or narrowing of the gap by vibrations.", "lab_check": {"result": "This kind missed most of the marks that were set before it was compared with measurements. Only its levels passed. The figures are HSE06's, mostly for Si, Ge and GaN, and no gate oxide or silicon nitride was checked.", "levels": "Passed in HSE06 and DD-r²SCAN, and missed in the other two. 55 of 57 were found, and missed by 0.13 eV on average (10% of the gap), and by up to 0.67. DD-r²SCAN's missed by 0.13, HISS's by 0.18 and r²SCAN's by 0.28. Differences within a host missed by 0.14 eV, which is 90% of their mean size, though those over 0.2 eV had the right sign in 93% of pairs. The only three in oxides (Ga₂O₃ and ZnO) were all about 0.4 eV too shallow (34 to 71% of their depth). HSE06's gaps of GaN and AlN are 8% too narrow, and the other hybrids' 5 to 16% too wide. Oxides' gaps may be further off.", "relaxation_energies": "Missed. 20 were too large by 0.17 eV on average (53% of the measured mean), as an offset and not a factor, and the other hybrids' were larger still. In GaN about 0.07 eV of that comes from how the measured ones are defined. Changes within a host were good to 28%, and those over 0.1 eV had the right sign in 96% of pairs. Ten phonon energies were 37% too low, largely as they leave out the ions beyond the cell.", "light": "Missed. All 16 energies were too low, by 0.45 eV on average (17%; DD-r²SCAN's missed by 12% and HISS's by 11%) and by up to 1.3 in ZnO, though changes over 0.2 eV within a host all had the right sign. Ten widths in GaN were within 11% on average, but their order was unreliable.", "cross_sections": "Missed badly. 30 of 44 got a value. The 16 that release under three times their relaxation energy were off by a median factor of 10, and by up to 10⁵. The other 14 were off by a median factor of about 6,000, and by up to 10¹⁰ or more, nearly all too low, as were all 7 at attractive centres.", "barriers": "Missed. The cross-sections' own had a value for only 11, which missed by 0.02 eV on average, or as much as their size. Of the 16 classical barriers on the curves, 8 were under 0.1 eV, and the rest were 0.12 to 2.3 eV. So a high barrier or a small cross-section here doesn't show that the real capture is slow."}, "known_error": "A random sample, of 69 levels of 25 defects, was repeated in HSE06 in a cell about twice as large, at one k-point. In gaps over 2 eV the levels moved by 0.3% of the gap on average, the relaxation energies by 1.5% of their mean and the barriers by 5% of theirs. In narrower gaps those were 1.3%, 7% and 27%, the last mostly in a few cases. Cross-sections typically moved under twofold, but at worst by over 10⁵ (in Ge). By the later, fuller set of those repeats, about one in nine distances between the minima, and one in seven Huang–Rhys factors, moved by 10% or more. Searching 26 crossings in all coordinates changed their barriers by about 20% of their mean, and lowered 5 by over 0.1 eV. In a small cell, VASP's HSE06 repeated 172 sums of the two relaxation energies to 0.3% of their mean in the wider gaps, and to 0.5% in the narrower. In one more it ended in another electronic state, and was 55% higher. A barrier that rests on an extended curve is rough. Searching 61 defects again, with three times the random moves, found a lower state at 7 of their 183 stable charges (4%).", "definitions": "Q is the mass-weighted distance along the straight line from the higher charge's minimum (x = 0) to the lower's (x = 1). A charge's relaxation energy is its energy at the other's structure above its own minimum. Its phonon energy is from the cell's curvature along Q about that minimum, and its Huang–Rhys factor counts the phonons in its relaxation. A barrier on the curves is the least classical energy at which the two states meet, with the carrier at its band's edge. Tunnelling or a crossing off the line can make a real activation energy far lower, and a repulsive centre's field adds to it. Marcus's is (released − λ)²/4λ, for the mean relaxation energy λ, where the two are within twofold. A capture is inverted if it releases more than the final charge's relaxation energy. Light's energies are vertical ones, between the level and that band's edge. They're given where they lie in the gap and both charges keep the carrier on the defect, and don't show that it glows. A width is at half height, for a Gaussian. It takes one vibration along the line for all those in the cell, and so is narrower than they would give wherever soft and stiff ones both take part. A cross-section is for direct capture by many phonons alone, into one final structure, and is the coefficient over √(3kT/m), with the density-of-states mass. It leaves out capture through excited or hydrogen-like states, other vibrations, Auger capture and light, so a real one can be far larger. The carrier is taken to be in its band, though many oxides trap holes by themselves. A host's atom between the sites, with an empty site beside it, has sometimes just swung aside by about 1 Å, with its bonds whole. A small v is a vacancy.", "notes_with_values_in_HSE06_unless_they_name_another_method": ["Some of these results are doubtful; see the notes after them."], "band_gap_eV": {"HSE06": 5.58, "DD-r²SCAN": 7.82, "HISS": 6.91, "r²SCAN": 4.22}, "level_above_valence_band_eV": {"HSE06": 0.8, "DD-r²SCAN": 2.15, "HISS": 1.52, "r²SCAN": -0.31}, "distance_between_the_minima_u½Å": {"HSE06": 3.33, "DD-r²SCAN": 3.17, "HISS": 3.17, "r²SCAN": 12.42}, "longest_move_of_an_atom_Å": {"HSE06": 0.23, "DD-r²SCAN": 0.25, "HISS": 0.24, "r²SCAN": 1.74}, "part_of_each_relaxation_energy_from_ions_beyond_the_cell_eV": 0.29, "states": [{"charge": 2, "net_spin_μB": 4, "structure_in_HSE06": "One Mg lies between the sites, with 5 O at 2.00 to 2.24 Å. A 4-fold site of Ge is empty, 1.84 Å from the Mg.", "relaxation_is_a_rough_one_from_an_extended_curve_in": "r²SCAN", "relaxation_energy_eV": {"HSE06": 1.02, "DD-r²SCAN": 1.3, "HISS": 1.3, "r²SCAN": 0.58}, "phonon_energy_meV": {"HSE06": 23, "DD-r²SCAN": 27, "HISS": 28, "r²SCAN": 28}, "Huang_Rhys_factor": {"HSE06": 35.0, "DD-r²SCAN": 40.0, "HISS": 40.0, "r²SCAN": 14.0}}, {"charge": 1, "net_spin_μB": 3, "structure_in_HSE06": "One Mg lies between the sites, with 5 O at 1.87 to 2.34 Å. A 4-fold site of Ge is empty, 1.73 Å from the Mg.", "relaxation_energy_eV": {"HSE06": 1.05, "DD-r²SCAN": 1.42, "HISS": 1.42, "r²SCAN": 1.14}, "phonon_energy_meV": {"HSE06": 27, "DD-r²SCAN": 33, "HISS": 33, "r²SCAN": 32}, "Huang_Rhys_factor": {"HSE06": 31.0, "DD-r²SCAN": 37.0, "HISS": 37.0, "r²SCAN": 30.0}}], "electron_capture": {"reaction": "Mg_Ge(+2) + e⁻ → Mg_Ge(+1)", "centre": "attractive", "energy_released_eV": {"HSE06": 4.79, "DD-r²SCAN": 5.68, "HISS": 5.4, "r²SCAN": 4.53}, "barrier_rests_on_an_extended_curve_in": "HSE06, DD-r²SCAN, HISS and r²SCAN", "barrier_on_the_curves_eV": {"HSE06": "over 2.5", "DD-r²SCAN": "over 2.5", "r²SCAN": "over 2.5"}, "Marcus's_barrier_eV": {"HSE06": "over 2.5", "DD-r²SCAN": "over 2.5", "HISS": "over 2.5", "r²SCAN": "over 2.5"}, "emitted_light_eV": {"HSE06": 3.74, "DD-r²SCAN": 4.25, "HISS": 3.97, "r²SCAN": 3.39}, "its_width_at_0_K_eV": {"HSE06": 0.44, "DD-r²SCAN": 0.57, "HISS": 0.57, "r²SCAN": 0.4}, "absorbed_light_that_frees_the_carrier_eV": {"DD-r²SCAN": 6.98, "HISS": 6.7}, "doubts_on_the_cross_section": "In HSE06 the capture releases over three times its relaxation energy, where one vibration gives far too little, and other routes usually take over. An attractive centre often captures much faster through its hydrogen-like states.", "direct_multiphonon_cross_section_at_300_K_cm²": {"HSE06": "under 1e-24", "DD-r²SCAN": "under 1e-24", "HISS": "under 1e-24"}, "in_HSE06": {"coupling_eV_per_u½Å": 0.013, "coupling_taken_at": "Mg_Ge(+1)", "Sommerfeld_factor_at_300_K": 35.0}}, "hole_capture": {"reaction": "Mg_Ge(+1) + h⁺ → Mg_Ge(+2)", "centre": "repulsive", "energy_released_eV": {"HSE06": 0.8, "DD-r²SCAN": 2.15, "HISS": 1.52, "r²SCAN": -0.31}, "barrier_rests_on_an_extended_curve_in": "r²SCAN", "barrier_on_the_curves_eV": {"HSE06": 0.01, "HISS": 0.01}, "Marcus's_barrier_eV": {"HSE06": 0.01, "DD-r²SCAN": 0.11, "HISS": 0.0, "r²SCAN": 0.4}, "emitted_light_eV": {"DD-r²SCAN": 0.85, "HISS": 0.22}, "its_width_at_0_K_eV": {"DD-r²SCAN": 0.55}, "absorbed_light_that_frees_the_carrier_eV": {"HSE06": 1.84, "DD-r²SCAN": 3.57, "HISS": 2.94, "r²SCAN": 0.83}, "doubts_on_the_cross_section": "A point charge overstates the repulsion of so heavy or weakly screened a carrier.", "direct_multiphonon_cross_section_at_300_K_cm²": {"HSE06": 1.1e-23, "DD-r²SCAN": "under 1e-24", "HISS": 1.2e-23}, "in_HSE06": {"coupling_eV_per_u½Å": 0.01, "coupling_taken_at": "Mg_Ge(+2)", "Sommerfeld_factor_at_300_K": 2.2e-09, "coefficient_at_300_K_cm³_per_s": 4.1e-17, "cross_section_cm²": {"150 K": "under 1e-24", "450 K": 1.7e-22}, "its_activation_energy_near_300_K_eV": 0.19}}, "agreement_between_methods": {"the_level_lies": {"in the gap's lower half": "HSE06, DD-r²SCAN and HISS", "outside the gap": "r²SCAN"}, "the_lower_barrier_on_the_curves_is": {"the hole's": "HSE06, DD-r²SCAN, HISS and r²SCAN"}, "the_electron's_capture_is": {"inverted": "HSE06, DD-r²SCAN, HISS and r²SCAN"}, "the_hole's_capture_is": {"not inverted": "HSE06 and r²SCAN", "inverted": "DD-r²SCAN and HISS"}, "range_of_λ_among_the_hybrids_as_percent_of_its_mean": 26}, "atoms_in_HSE06": {"bonds_and_near_distances_that_change_most_Å_from_+2_to_+1": ["O4–Ge1 1.833 → 1.702", "O4–Mg1 2.003 → 1.875", "O6–Mg1 2.238 → 2.338", "O5–Mg1 2.008 → 2.052", "Ge1–O7 1.762 → 1.800", "O7–Ge2 1.778 → 1.742"], "columns": "atom | place at x = 0, in Å from the defect's middle | move to x = 1, in Å | moments at x = 0 and 1, in μB | Bader charges likewise", "nearest_atoms": ["Mg1 | 0.22 0.67 -0.59 | -0.01 -0.07 0.09 | 0.04 0.03 | 1.77 1.77", "O1 | -0.25 -1.63 1.96 | -0.05 -0.02 -0.17 | 0.98 0.91 | -0.61 -0.65", "O2 | -0.88 0.90 1.11 | -0.02 0.07 0.04 | 0.88 0.86 | -0.76 -0.77", "O3 | -1.02 -1.02 -0.96 | -0.01 -0.04 -0.08 | 0.89 0.86 | -0.73 -0.74", "O4 | 1.62 -0.59 0.09 | -0.09 0.03 0.05 | 0.85 0.09 | -0.76 -1.33", "O5 | -0.90 1.78 -1.83 | 0.01 -0.03 0.03 | 0.00 0.01 | -1.38 -1.38", "O6 | 1.16 2.70 -0.61 | 0.02 0.02 0.00 | 0.00 0.00 | -1.35 -1.34", "O7 | 2.07 0.08 -2.41 | -0.02 -0.08 -0.07 | 0.02 0.00 | -1.31 -1.33", "Ge1 | 2.50 -1.27 -1.37 | -0.14 0.06 0.18 | 0.02 0.01 | 2.55 2.54", "Ge2 | 3.14 1.28 -3.17 | -0.03 -0.07 0.02 | 0.00 0.00 | 2.59 2.59", "O8 | 4.06 0.77 1.03 | 0.13 0.07 0.06 | 0.02 0.00 | -1.29 -1.29"]}, "curves_in_HSE06": {"columns": "x | Q in u½Å | the cell's energy in eV above its own minimum, of Mg_Ge(+2) | of Mg_Ge(+1). Brackets mark a point that the curve leaves out, as one charge's electrons are changing their state there or before it, and a dash one that wasn't obtained.", "points": ["-1.94 | -6.47 | 2.604 | –", "-1.43 | -4.75 | 1.401 | –", "-0.93 | -3.09 | 0.597 | –", "-0.44 | -1.47 | 0.137 | (1.111)", "0.00 | 0.00 | 0.000 | 0.751", "0.25 | 0.83 | 0.045 | 0.476", "0.50 | 1.66 | 0.179 | 0.228", "0.75 | 2.50 | 0.405 | 0.060", "1.00 | 3.33 | 0.723 | 0.000", "1.39 | 4.62 | 1.393 | 0.159", "1.75 | 5.81 | (2.042) | 0.619", "2.10 | 6.99 | – | 1.418", "2.46 | 8.19 | – | 2.620"]}, "host_crystal": {"primitive_cell_Å": ["4.9873 0.0000 0.0000", "-2.4936 4.3191 0.0000", "0.0000 0.0000 5.6746"], "supercell_matrix": [[0, 1, -2], [2, -1, 0], [-3, -2, 0]], "nearest_image_Å": 12.4, "means_over_directions_in_r²SCAN": {"optical_permittivity": 2.95, "static_permittivity": 5.92, "mean_longitudinal_optical_phonon_meV": 88}, "masses_of_one_band_and_valley_in_HSE06": {"electron": {"density_of_states": 0.41, "harmonic_mean": 0.41}, "hole": {"density_of_states": 10.0, "harmonic_mean": 4.3}}}, "notes_on_the_results": {"notes_with_values_in_HSE06_unless_they_name_another_method": ["In Mg_Ge(+2), Mg has left its site.", "The search for starts, in HSE06 or r²SCAN, met a state well under its own lowest Mg_Ge(+2), at this charge or another, in which the host had rearranged further or another defect had formed. That state wasn't taken as a start.", "In the search for starts Mg_Ge(+2) had another spin within 0.1 eV, so its spin is undecided.", "This Mg_Ge(+1) lies 0.94 eV above the lowest that was found at that charge, which has a net spin of 1 μB against this one's 3. The level between the two charges' lowest states is at -0.14 eV from the valence band's edge.", "In Mg_Ge(+1), Mg has left its site.", "The search for starts, in HSE06 or r²SCAN, met a state well under its own lowest Mg_Ge(+1), at this charge or another, in which the host had rearranged further or another defect had formed. That state wasn't taken as a start.", "One carrier changes the net spin by only 1 μB, so no single capture joins the two charges' lowest states.", "In HSE06, DD-r²SCAN, HISS and r²SCAN a second electron changes its orbital between the two states, so a real capture probably passes through an excited state.", "In r²SCAN an atom ended over 0.25 Å from its start, so the values are for another structure than HSE06's.", "In r²SCAN the level lies outside the gap, so one of the two charges would give up its carrier to a band.", "In r²SCAN a curve has a hump between the minima, so the straight line is a poor path, and its barriers, phonon energies and cross-sections may be far off."]}, "run_times": ["HSE06 relaxation and search for lower electronic states in our DFT code, 4 runs (126 atoms): 32 to 45 s each on one H100.", "HSE06 in our DFT code: both charges' relaxations, the points of both curves, and the searches for lower electronic states (126 atoms): 280 s on one H100.", "HSE06 relaxation of the perfect supercell, and band edges in the primitive cell, in our DFT code (126 atoms): 12 s on one H100.", "HSE06 electron–phonon couplings with the band edges in our DFT code (126 atoms): 189 s on one H100.", "DD-r²SCAN in our DFT code: both charges' relaxations, the points of both curves, and the searches for lower electronic states (126 atoms): 513 s on one H100.", "DD-r²SCAN relaxation of the perfect supercell, and band edges in the primitive cell, in our DFT code (126 atoms): 15 s on one H100.", "HISS in our DFT code: both charges' relaxations, the points of both curves, and the searches for lower electronic states (126 atoms): 527 s on one H100.", "HISS relaxation of the perfect supercell, and band edges in the primitive cell, in our DFT code (126 atoms): 29 s on one H100.", "r²SCAN in our DFT code: both charges' relaxations, the points of both curves, and the searches for lower electronic states (126 atoms): 1,910 s on 32 vCPUs (AMD EPYC 9755).", "r²SCAN relaxation of the perfect supercell, and band edges in the primitive cell, in our DFT code (126 atoms): 13 s on 32 vCPUs (AMD EPYC)."]}